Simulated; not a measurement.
{"formula": "C17H16N2", "space_group": "P-1", "property": "relaxed structure and formation energy", "method": {"name": "r²SCAN+rVV10", "program": "dft", "known_error": "On molecular and organic crystals with hydrogen in our tests, none with a Hubbard U, it put 14 formation energies 0.1 eV per atom below their measured enthalpies, and made volumes 5% too small, on average. Its competing phases and elements may have used any of our builds. Put on one zero, their energies agreed within 0.13 meV per atom in nine of ten, but about one magnetic run in fifty ended in another state."}, "notes": ["The hull is built from a list of measured and predicted phases of these elements, in the same method. Most of those were relaxed by a learned potential and then loosely by DFT, which in a few left the potential's cell as it was.", "The formation energy leaves out zero-point energy, which matters with so much hydrogen.", "The cohesive energy is relative to free atoms, and not to free molecules.", "An organic compound can lie far above the hull and still keep, since its bonds change only over high barriers.", "The groups are judged by their atoms' distances, and leave out bonds to metals.", "A label such as C1 counts that element's sites, in the structure's order.", "The formation energy is relative to graphite, H₂ molecules and N₂ molecules.", "Our list of phases has no other structure of this formula, so none was compared.", "In a crystal of molecules, the gap in r²SCAN+rVV10 was typically 35 to 45% narrower than by G₀W₀ in our tests."], "values": {"formation_energy_eV_per_atom": 0.006, "energy_above_hull_meV_per_atom": 181, "cohesive_energy_eV_per_atom": 5.08, "band_gap_eV": 2.62, "gap_is_direct": false, "least_direct_gap_eV": 2.67, "density_g_per_cm3": 1.3, "volume_Å3_per_atom": 9.06, "magnetic_order": "none", "covalent_groups_of_non_metals_per_formula_unit": {"C17H16N2": 1}, "dimensions_of_bonding": 0, "is_polar": false, "nearest_neighbours_Å": {"C–H": 1.08, "C–N": 1.28, "C–C": 1.39}, "neighbours": {"C1, C2, C3, C4, C5, C7, C8, C12 and C14": "1 H at 1.08 to 1.09 Å and 2 C at 1.39 to 1.40 Å (C–C–C 120 to 121°)", "C6 and C11": "3 C at 1.39 to 1.50 Å", "C9": "2 H at 1.09 and 1.10 Å (108° apart), 1 N at 1.46 Å and 1 C at 1.50 Å (N–C–C 108°)", "C10, C13 and C16": "1 N at 1.28 to 1.39 Å and 2 C at 1.40 to 1.50 Å", "C15": "2 H at 1.09 and 1.10 Å (108° apart) and 2 C at 1.50 and 1.53 Å (C–C–C 112°)", "C17": "3 H at 1.09 Å and 1 C at 1.53 Å", "H1, H2, H3, H4, H5, H6, H7, H8, H9, H10, H11, H12, H13, H14, H15 and H16": "1 C at 1.08 to 1.10 Å", "N1": "2 C at 1.28 and 1.46 Å (117° apart)", "N2": "2 C at 1.28 and 1.39 Å (123° apart)"}, "lowest_mixture_of_other_formulas": [{"formula": "C", "share_of_atoms": 0.414}, {"formula": "CH4", "space_group": "I-43m", "share_of_atoms": 0.357, "formation_energy_eV_per_atom": -0.258, "structure_is_from": "the Materials Project"}, {"formula": "NH3", "space_group": "P2_13", "share_of_atoms": 0.229, "formation_energy_eV_per_atom": -0.365, "structure_is_from": "the Materials Project"}], "energy_above_that_mixture_meV_per_atom": 181}, "structure": {"cell": {"a": 7.842, "b": 8.358, "c": 9.931, "alpha": 82.32, "beta": 89.11, "gamma": 79.53}, "sites": [["C", "2i", 0.0334, 0.3086, 0.4294], ["C", "2i", 0.0175, 0.754, 0.6836], ["C", "2i", 0.0449, 0.7225, 0.4459], ["C", "2i", 0.1475, 0.848, 0.6713], ["C", "2i", 0.1803, 0.2139, 0.9666], ["C", "2i", 0.1766, 0.8158, 0.4332], ["C", "2i", 0.1972, 0.3761, 0.9703], ["C", "2i", 0.2272, 0.8778, 0.5472], ["C", "2i", 0.2529, 0.9122, 0.0635], ["C", "2i", 0.2574, 0.8536, 0.3002], ["C", "2i", 0.2729, 0.0882, 0.0575], ["C", "2i", 0.3091, 0.4137, 0.0644], ["C", "2i", 0.3867, 0.1259, 0.152], ["C", "2i", 0.4061, 0.289, 0.1527], ["C", "2i", 0.4272, 0.2543, 0.6216], ["C", "2i", 0.4419, 0.8776, 0.3005], ["C", "2i", 0.4367, 0.4236, 0.6601], ["H", "2i", 0.0059, 0.6752, 0.357], ["H", "2i", 0.0454, 0.269, 0.2197], ["H", "2i", 0.0929, 0.1842, 0.8936], ["H", "2i", 0.1351, 0.3816, 0.42], ["H", "2i", 0.1238, 0.4732, 0.8994], ["H", "2i", 0.1869, 0.9009, 0.7569], ["H", "2i", 0.1715, 0.8971, 0.9796], ["H", "2i", 0.3268, 0.9532, 0.5389], ["H", "2i", 0.3223, 0.5402, 0.0673], ["H", "2i", 0.2998, 0.2226, 0.6435], ["H", "2i", 0.3355, 0.5173, 0.6078], ["H", "2i", 0.3805, 0.8334, 0.0564], ["H", "2i", 0.4188, 0.4244, 0.7693], ["H", "2i", 0.4379, 0.542, 0.3667], ["H", "2i", 0.4488, 0.2552, 0.5122], ["H", "2i", 0.4976, 0.3145, 0.2241], ["N", "2i", 0.1676, 0.8679, 0.1912], ["N", "2i", 0.4936, 0.0045, 0.2375]], "relaxed_in": "r²SCAN+rVV10", "before_relaxation": {"source": "a measured one from the Crystallography Open Database", "space_group": "P-1", "cell": {"a": 8.121, "b": 8.617, "c": 10.015, "alpha": 81.12, "beta": 89.62, "gamma": 79.85}, "sites": [["C", "2i", 0.0217, 0.3056, 0.4361], ["C", "2i", 0.0253, 0.7542, 0.6752], ["C", "2i", 0.0546, 0.7261, 0.4418], ["C", "2i", 0.1489, 0.8456, 0.6644], ["C", "2i", 0.1775, 0.2182, 0.9694], ["C", "2i", 0.1804, 0.8171, 0.4299], ["C", "2i", 0.1944, 0.3728, 0.9742], ["C", "2i", 0.2267, 0.876, 0.5428], ["C", "2i", 0.2519, 0.9222, 0.0621], ["C", "2i", 0.2584, 0.8575, 0.2975], ["C", "2i", 0.2698, 0.093, 0.0583], ["C", "2i", 0.3036, 0.4069, 0.0655], ["C", "2i", 0.3805, 0.1275, 0.1511], ["C", "2i", 0.3989, 0.2843, 0.1523], ["C", "2i", 0.4358, 0.2481, 0.6238], ["C", "2i", 0.4374, 0.8826, 0.2985], ["C", "2i", 0.4399, 0.4095, 0.6655], ["H", "2i", 0.0216, 0.6862, 0.367], ["H", "2i", 0.0266, 0.2673, 0.2426], ["H", "2i", 0.1041, 0.1967, 0.9067], ["H", "2i", 0.1053, 0.3675, 0.4287], ["H", "2i", 0.1314, 0.4555, 0.9151], ["H", "2i", 0.18, 0.887, 0.739], ["H", "2i", 0.1841, 0.9119, 0.9857], ["H", "2i", 0.3113, 0.9367, 0.5362], ["H", "2i", 0.3133, 0.5122, 0.0687], ["H", "2i", 0.3249, 0.2223, 0.6387], ["H", "2i", 0.3525, 0.4878, 0.6179], ["H", "2i", 0.361, 0.856, 0.0578], ["H", "2i", 0.4233, 0.403, 0.761], ["H", "2i", 0.4537, 0.5603, 0.3562], ["H", "2i", 0.4576, 0.2539, 0.528], ["H", "2i", 0.4757, 0.3069, 0.2118], ["N", "2i", 0.1713, 0.8716, 0.1892], ["N", "2i", 0.4875, 0.0064, 0.2366]]}}, "measured": ["Measured at an unlisted temperature: a = 8.121 Å, b = 8.617 Å, c = 10.015 Å, α = 81.12°, β = 89.62° and γ = 79.85° (Nosood et al., The Journal of organic chemistry, 2018; COD 4033385). The relaxed volume is 6.9% smaller. In the measured cell, the relaxed fractional coordinates put every atom but H within 0.13 Å of its measured place, and every H within 0.30 Å. A measured place of H is often rough, above all where it was found with X-rays, which hardly see H and put it too near the atom that it is bonded to."], "notes_on_the_results": {"notes": ["DFT reaches this structure both by itself and after a learned potential has taken the relaxation's first steps. No distortion of lower symmetry was looked for, except any that an order of spins or orbitals brings, so the crystal may be unstable against one.", "Its volume ends 7% smaller than in the measured structure from which it began. The calculation leaves out thermal and zero-point expansion.", "The strongest bonds, judged by their lengths, form separate C₁₇H₁₆N₂ groups, and the shortest contact between those is H–H at 2.21 Å. Between atoms other than H it is C–N at 3.38 Å.", "No moments survive from a start with parallel spins.", "The band gap is indirect, from the zone-boundary point k = (0.5, 0, −0.5) to the zone-boundary point k = (0.5, 0, 0). The least direct gap lies at the zone-boundary point k = (0.5, 0, 0). Here k is in the reciprocal axes of the conventional cell."]}, "run_times": {"relaxation_and_ground_state": ["The learned potential PET-MAD, first guess at the structure, which DFT may not use (70 atoms): 67 s on 4 vCPUs (AMD EPYC).", "r²SCAN+rVV10 single point, 2 runs (70 atoms, 18 k-points, spin-polarised): 12 to 15 s each on 16 vCPUs (AMD EPYC).", "r²SCAN+rVV10 relaxation, 3 runs (70 atoms): from 36 s (64 k-points, 2 steps) to 43 s (18 k-points, 14 steps) on 16 vCPUs (Intel Xeon), summing to 1.9 min.", "r²SCAN+rVV10 single point with band energies, 2 runs (70 atoms, 18 k-points): 26 s (bands at 44 k-points) and 28 s (bands at 94 k-points) on 16 vCPUs.", "Together these used 57 vCPU-minutes."]}}